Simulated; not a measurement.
{"film": "amorphous SrTiO₃", "guest": "V", "charge": "+3", "method": "Plane-wave PAW DFT in our DFT code, at Γ, in fixed periodic cells with one added atom of the guest. Many starts were proposed by a learned potential, and r²SCAN found every structure here, with a cutoff of 330 eV, coarse grids and a held total spin. Energies are single points at those structures, with a free spin and the program's search for lower electronic states, in r²SCAN, r²SCAN+rVV10 and PBEsol at 570 eV, and in HSE06 and DD-PBE0 at 510 eV. (The cutoffs are smooth, and the program's warnings quote their upper ends, 10% higher.) Another method may prefer another site, spin or path than r²SCAN's. DD-PBE0 is PBE0 with 1/ε∞ of exact exchange, here 0.26. A full shell with a wide gap was tested for a magnetic state only in r²SCAN. There is no spin–orbit coupling, and no thermal or zero-point term. A cell's highest filled and lowest empty Kohn–Sham levels are given where they lie at the guest, shifted for its images, which can put them outside the gap.", "cells": "The film is modelled by 6 periodic cells, with no surface, which were chosen from 8 for a low energy and a wide gap. First the learned potential PET-MAD-S 1.6 quenched them from the melt at a median rate of about 60 K/ps, with springs to keep hot anions from pairing. r²SCAN, in an earlier build of our DFT code, then aged each by keeping whichever of over 100 local disturbances lowered it, and r²SCAN+rVV10 relaxed it to zero stress. This record uses 2 of them.", "check_against_measurements": "This film and charge haven't been checked. In the method's main check, which it missed, singly charged ions' barriers in SiO₂ and As₂Se₃ were about a quarter too low. Six looser comparisons were from 56% too low to 31% too high, and four disputed or doubtful measurements were missed by factors of 2 to 9.", "known_errors": "Cells' barriers scatter by a median 21% of their mean. A missed chain leaves a barrier too high, and a missed site too low. Searched twice as hard from another seed, 11 barriers under 2.8 eV moved by a mean of 7% (37% at worst). Higher ones are usually too high: 11 moved by a mean of 12% (39% at worst), mostly downwards. The RPA, at r²SCAN's structures, differed from 113 full shells' barriers by a mean of 4%, and VASP's r²SCAN from 14 barriers by 1%. In cells four times as large, 9 barriers at charge +1 moved by a mean of 1.4%, and 3 other saddles weren't found again. Real films have rarer and deeper traps, and other defects, than a few small cells do.", "film_alone": {"atoms_in_a_cell": {"O": 63, "Sr": 21, "Ti": 21}, "density_g_per_cm3": 4.22, "r²SCAN_permittivity_at_Γ_as_a_median_of_three_cells": {"static": 15.32, "optical": 3.8}, "gap_at_Γ_eV": {"r²SCAN": 3.57, "r²SCAN+rVV10": 3.56, "PBEsol": 3.17, "HSE06": 4.8, "DD-PBE0": 5.67}}, "definitions": "A cell's barrier is the highest top on the lowest chain of hops found that takes the guest from its lowest site to a site at least 10 Å away, and counts from the lowest site. The search, in r²SCAN, pulled the guest from the low sites in many directions, ran elastic bands between some of them, converged the saddles that mattered, and relaxed to both sides of each. The other methods were run only at the first site and r²SCAN's one or two highest tops, so they can miss their own highest. It's that atom's own barrier, with no field and no other defect. The charge is the whole cell's, and the barrier has no correction for its images. The film's strain energy is that of its atoms as they stand, with the guest taken away, over the untouched film. Its lasting change compares the last site with the first, each emptied and relaxed. Two of the film's atoms count as bonded up to 0.33 Å over their covalent radii's sum, unless both are Si, Ge, B or P and they share two or more N, O or C neighbours. A bond is listed as broken or made only if their distance also changes by over 0.5 Å, and a metal's contacts with metals, Si or Ge aren't listed.", "this_charge's_mean_energy_over_the_stablest_at_mid-gap_eV": {"HSE06": 0.11}, "mean_barrier_eV": {"r²SCAN": 2.97, "r²SCAN+rVV10": 2.98, "PBEsol": 2.76, "HSE06": 2.89, "DD-PBE0": 2.9}, "methods_spread_percent_of_r²SCAN's": 7, "methods_agree_on_the_cells'_order": true, "rates": {"about": "log₁₀ of the rate a second of such a move, from each method's mean barrier, with an assumed prefactor of 10¹³ a second, no field, and the film and the charge unchanged. An error of 0.2 eV is 1.5 powers of ten at 400 °C.", "100 °C": {"r²SCAN": -27.1, "r²SCAN+rVV10": -27.2, "PBEsol": -24.3, "HSE06": -26.0, "DD-PBE0": -26.2, "r²SCAN's_slowest_and_fastest_cells": [-33.5, -20.7]}, "400 °C": {"r²SCAN": -9.2, "r²SCAN+rVV10": -9.3, "PBEsol": -7.7, "HSE06": -8.6, "DD-PBE0": -8.7, "r²SCAN's_slowest_and_fastest_cells": [-12.8, -5.7]}}, "by_cell": {"cell 1": {"search": "15 paths that a learned potential proposed, 505 pulls and 15 bands met 342 sites and 85 converged saddles, in 31,308 force calls, of which the last 3,184 gained little or nothing. It had gone on from a lower site that was found after it first ended.", "barrier_eV": {"r²SCAN": 3.44, "r²SCAN+rVV10": 3.44, "PBEsol": 3.4, "HSE06": 3.42, "DD-PBE0": 3.44}, "r²SCAN": {"lowest_site": {"film's_bonds_changed": {"broken": {"Sr–O": 43, "Ti–O": 15}, "made": {"Sr–O": 42, "Ti–O": 18}}, "neighbours_Å": "O 1.86, O 1.94, O 1.97, O 1.98, O 2.13, O 2.23", "guest's_Bader_charge_e": 1.92, "cell's_moment_μB": 2.0, "guest's_Hirshfeld_moment_μB": 1.55, "highest_filled_level": {"over_the_film's_valence_edge_eV": 1.96, "share_on_the_guest": 0.68}, "film's_strain_energy_eV": 6.85, "atoms_within_3.6_Å_of_the_guest_xyz": "O -0.13 1.61 0.92; O -1.05 0.34 -1.60; O -1.43 -0.58 1.23; O 1.63 -0.56 0.96; O 0.14 -2.08 -0.43; O 1.61 0.30 -1.51; Ti 1.68 -1.64 -1.27; Ti -0.94 0.79 2.68; Sr -2.29 -1.87 -0.99; Sr -0.80 3.03 -0.99; Sr -0.17 -2.47 2.23; Sr 1.98 1.69 2.28; Ti 0.90 0.61 -3.34; O 0.13 -0.37 3.56"}, "highest_top": {"distance_from_the_lowest_site_Å": 7.7, "film's_bonds_changed_since_then": {"broken": {"Sr–O": 20, "Ti–O": 5}, "made": {"Sr–O": 24, "Ti–O": 4}}, "neighbours_Å": "O 1.92, O 1.94, O 1.98, O 2.02, O 2.22", "guest's_Bader_charge_e": 1.87, "cell's_moment_μB": 2.0, "guest's_Hirshfeld_moment_μB": 1.66, "highest_filled_level": {"over_the_film's_valence_edge_eV": 0.61, "share_on_the_guest": 0.69}, "lowest_empty_level": {"over_the_film's_valence_edge_eV": 2.07, "share_on_the_guest": 0.68}, "film's_strain_energy_eV": 6.2, "atoms_within_3.6_Å_of_the_guest_xyz": "O 0.81 -1.17 1.29; O -1.08 -1.08 -1.19; O 1.51 0.53 -1.16; O -1.31 1.50 -0.32; O -1.69 -0.67 1.28; Ti -2.42 0.09 -0.69; Ti -0.34 -0.43 2.70; O 0.26 1.28 2.50; O 1.16 -2.56 -1.43; O 1.00 3.02 0.31; Sr 0.30 -0.45 -3.20; Ti 2.19 2.24 -1.00; Sr 3.11 -1.40 0.06; Sr -0.58 -3.37 0.01"}, "hops": [{"top_eV": 2.63, "neighbours_at_the_top_Å": "O 1.83, O 1.91, O 1.92, O 2.00", "next_site_eV": 1.89, "neighbours_there_Å": "O 1.88, O 1.89, O 1.96, O 2.02, O 2.33", "guest_moves_Å": 2.8, "film's_largest_move_Å": 2.4, "lesser_sites_passed": 5}, {"top_eV": 3.23, "top_is": "the highest point of a pull or a band, as no saddle converged", "neighbours_at_the_top_Å": "O 1.74, O 1.86, O 1.94, O 2.11", "next_site_eV": 1.55, "neighbours_there_Å": "O 1.79, O 2.00, O 2.01, O 2.14, O 2.33", "guest_moves_Å": 1.0, "film's_largest_move_Å": 2.2, "lesser_sites_passed": 3}, {"top_eV": 3.03, "neighbours_at_the_top_Å": "O 1.69, O 1.96, O 1.97, O 2.15, O 2.72", "next_site_eV": 1.7, "neighbours_there_Å": "O 1.74, O 1.89, O 1.89, O 1.91", "guest_moves_Å": 2.2, "film's_largest_move_Å": 1.8, "lesser_sites_passed": 1}, {"top_eV": 3.44, "neighbours_at_the_top_Å": "O 1.92, O 1.94, O 1.98, O 2.02, O 2.22", "next_site_eV": 1.84, "neighbours_there_Å": "O 1.86, O 1.87, O 1.92, O 1.97, O 2.11", "guest_moves_Å": 4.5, "film's_largest_move_Å": 1.8, "lesser_sites_passed": 4}, {"top_eV": 3.13, "neighbours_at_the_top_Å": "O 1.94, O 2.00, O 2.01, O 2.03, O 2.11, O 2.31", "next_site_eV": 1.84, "neighbours_there_Å": "O 1.88, O 1.91, O 2.02, O 2.08, O 2.11, O 2.19", "guest_moves_Å": 1.8, "film's_largest_move_Å": 2.5, "lesser_sites_passed": 2}, {"top_eV": 3.18, "top_is": "the highest point of a pull or a band, as no saddle converged", "neighbours_at_the_top_Å": "O 1.89, O 1.93, O 2.00, O 2.00, O 2.02, O 2.79", "next_site_eV": 2.86, "neighbours_there_Å": "O 1.92, O 1.96, O 2.01, O 2.10, O 2.11, O 2.13", "guest_moves_Å": 2.2, "film's_largest_move_Å": 1.4, "lesser_sites_passed": 1}], "film's_bonds_changed_at_the_end": {"broken": {"Sr–O": 26, "Ti–O": 5}, "made": {"Sr–O": 24, "Ti–O": 7}}, "lasting_change_in_the_film_eV": 0.37}}, "cell 2": {"search": "6 paths that a learned potential proposed, 178 pulls and 10 bands met 120 sites and 28 converged saddles, in 8,115 force calls, of which the last 3,763 gained little or nothing.", "barrier_eV": {"r²SCAN": 2.5, "r²SCAN+rVV10": 2.51, "PBEsol": 2.13, "HSE06": 2.35, "DD-PBE0": 2.36}, "r²SCAN": {"lowest_site": {"film's_bonds_changed": "none", "neighbours_Å": "O 1.86, O 1.88, O 1.95, O 1.99, O 2.12", "guest's_Bader_charge_e": 1.85, "cell's_moment_μB": 2.0, "guest's_Hirshfeld_moment_μB": 1.66, "highest_filled_level": {"over_the_film's_valence_edge_eV": 1.19, "share_on_the_guest": 0.71}, "lowest_empty_level": {"over_the_film's_valence_edge_eV": 2.37, "share_on_the_guest": 0.47}, "film's_strain_energy_eV": 4.76, "atoms_within_3.6_Å_of_the_guest_xyz": "O 1.36 -0.43 1.20; O -1.36 -1.01 0.81; O 0.38 -1.46 -1.24; O 0.49 1.16 -1.54; O -0.64 1.28 1.57; Ti -0.05 -0.73 2.61; Ti 0.97 -0.40 -2.63; Ti -2.46 0.53 1.60; Sr -0.56 3.22 -0.01; O -3.01 1.37 0.03; Sr 3.54 -0.10 -0.20"}, "highest_top": {"distance_from_the_lowest_site_Å": 4.3, "film's_bonds_changed_since_then": {"broken": {"Sr–O": 2, "Ti–O": 2}, "made": {"Sr–O": 2}}, "neighbours_Å": "O 1.74, O 1.81, O 1.89", "guest's_Bader_charge_e": 1.77, "cell's_moment_μB": 2.0, "guest's_Hirshfeld_moment_μB": 1.74, "highest_filled_level": {"over_the_film's_valence_edge_eV": 1.4, "share_on_the_guest": 0.71}, "lowest_empty_level": {"over_the_film's_valence_edge_eV": 2.46, "share_on_the_guest": 0.52}, "film's_strain_energy_eV": 6.54, "atoms_within_3.6_Å_of_the_guest_xyz": "O 0.84 1.41 0.58; O -1.69 -0.25 -0.61; O 0.19 -1.42 1.22; O 2.25 -0.62 -1.54; Sr 2.54 -0.82 1.10; O -0.55 1.09 -2.66; Sr -1.50 2.48 -0.92; Ti -1.73 -0.30 -2.68; O -1.38 2.61 1.50; O -0.43 -1.65 -2.85; Sr -1.99 -2.81 -0.41"}, "hops": [{"top_eV": 1.99, "neighbours_at_the_top_Å": "O 1.84, O 1.88, O 1.95, O 2.11, O 2.56", "next_site_eV": 0.58, "neighbours_there_Å": "O 1.85, O 1.87, O 1.93, O 2.10, O 2.15", "guest_moves_Å": 2.6, "film's_largest_move_Å": 1.2, "lesser_sites_passed": 1}, {"top_eV": 1.94, "neighbours_at_the_top_Å": "O 1.78, O 1.84, O 1.95, O 2.00", "next_site_eV": 1.3, "neighbours_there_Å": "O 1.87, O 1.94, O 2.03, O 2.11, O 2.11, O 2.47", "guest_moves_Å": 2.3, "film's_largest_move_Å": 1.6, "lesser_sites_passed": 6}, {"top_eV": 2.5, "neighbours_at_the_top_Å": "O 1.74, O 1.81, O 1.89", "next_site_eV": 0.31, "neighbours_there_Å": "O 1.87, O 1.90, O 1.96, O 2.03, O 2.14", "guest_moves_Å": 2.4, "film's_largest_move_Å": 1.3}, {"top_eV": 1.75, "top_is": "the highest point of a pull or a band, as no saddle converged", "neighbours_at_the_top_Å": "O 1.87, O 1.99, O 2.04, O 2.09, O 2.26, O 2.54", "next_site_eV": 0.89, "neighbours_there_Å": "O 1.84, O 1.91, O 1.93, O 2.02, O 2.06", "guest_moves_Å": 1.5, "film's_largest_move_Å": 1.2, "lesser_sites_passed": 1}, {"top_eV": 2.34, "neighbours_at_the_top_Å": "O 1.81, O 1.90, O 1.90, O 2.01", "next_site_eV": 1.29, "neighbours_there_Å": "O 1.86, O 1.90, O 1.90, O 2.03, O 2.10", "guest_moves_Å": 2.2, "film's_largest_move_Å": 0.9, "lesser_sites_passed": 2}, {"top_eV": 2.37, "top_is": "a site with next to no barrier beside it", "neighbours_at_the_top_Å": "O 1.78, O 1.91, O 1.91, O 2.02, O 2.30, Sr 2.90", "next_site_eV": 1.02, "neighbours_there_Å": "O 1.92, O 1.98, O 1.99, O 2.00, O 2.08, O 2.23", "guest_moves_Å": 3.3, "film's_largest_move_Å": 1.5, "lesser_sites_passed": 3}], "film's_bonds_changed_at_the_end": {"broken": {"Sr–O": 3, "Ti–O": 2}, "made": {"Sr–O": 5}}, "lasting_change_in_the_film_eV": 0.0}}}, "doubts": ["Some of these results are doubtful; see the notes after them."], "notes_on_the_results": {"doubts": ["In the single step over the highest top in cell 1, one of the film's atoms moves 1.1 Å, and the guest only 0.3 Å. That may be what frees the guest, or a lower chain may avoid it."]}, "run_times": ["further relaxations at one charge, in r²SCAN at the searches' cutoff, in our DFT code, 2 runs (106 atoms): 163 to 169 s each on one H100.", "a stretch of the search for hops, in r²SCAN at the searches' cutoff, in our DFT code, 6 runs (106 atoms): 767 to 3,341 s each on one H100.", "searches for saddles and their ends with a learned potential, and not DFT, 6 runs (106 atoms): 321 to 665 s each on one shared H100.", "saddles from proposed paths, in r²SCAN at the searches' cutoff, in our DFT code, 3 runs (106 atoms): 308 to 482 s each on one H100.", "relaxations of the film with the guest taken out, in r²SCAN at the searches' cutoff, in our DFT code, 3 runs (105 atoms): 361 to 780 s each on 4 vCPUs (AMD EPYC 9755).", "single points in r²SCAN, with the search for lower states, in our DFT code, 8 runs (105 to 106 atoms): 216 to 1,183 s each on 8 vCPUs (AMD EPYC 9755).", "single points in r²SCAN, then r²SCAN+rVV10, then PBEsol, with the search for lower states, in our DFT code, 5 runs (106 atoms): 277 to 560 s each on 8 vCPUs (AMD EPYC 9755).", "single points in HSE06, then DD-PBE0, with the search for lower states, in our DFT code, 5 runs (106 atoms): 47 to 88 s each on one H100."]}